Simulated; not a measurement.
{"formula": "AuAlSe2", "space_group": "P2_1/m", "property": "electric field gradients and quadrupole couplings", "method": {"name": "r²SCAN+rVV10", "program": "dft", "known_error": "These runs use's own PAW data, which differ from the ground state's."}, "notes": ["The gradients are for atoms at rest. Vzz is the tensor's principal value of largest size. A coupling is the size of eQVzz/h, for the isotope's tabulated quadrupole moment Q (Stone, IAEA, INDC(NDS)-0833, 2021). A site's number counts its element's sites in the structure's order.", "Spin–orbit coupling is left out, which can move the gradients at and beside Au. In our tests it moved some heavy elements' by next to nothing, and Bi's in Bi₂Se₃ by over half."], "caution": "Some of these results are doubtful; see the notes after them.", "structure": {"cell": {"a": 7.669, "b": 3.783, "c": 7.954, "beta": 116.75}, "sites": [["Au", "2e", 0.1064, 0.25, 0.1155], ["Al", "2e", 0.5228, 0.25, 0.85], ["Se", "2e", 0.6961, 0.25, 0.1961], ["Se", "2e", 0.6949, 0.25, 0.6704]], "relaxed_in": "r²SCAN+rVV10", "starting_structure": "a calculated one from the Alexandria database"}, "values": {"sites": {"Au": {"Vzz_1e21_V_per_m2": 35.6, "asymmetry": 0.04, "Vzz_axis": "at 90° to its shortest bond (to Se)", "isotope": "197Au", "quadrupole_coupling_size_MHz": 471, "highest_NQR_line_MHz": 235}, "Al": {"Vzz_1e21_V_per_m2": -2.22, "asymmetry": 0.25, "isotope": "27Al", "quadrupole_coupling_size_MHz": 7.88, "highest_NQR_line_MHz": 2.34}, "Se1": {"Vzz_1e21_V_per_m2": -4.27, "asymmetry": 0.89}, "Se2": {"Vzz_1e21_V_per_m2": 4.66, "asymmetry": 0.58}}}, "ground_state": {"method": "r²SCAN+rVV10", "program": "dft", "energy_above_hull_meV_per_atom": 90, "magnetic_order": "none"}, "notes_on_the_results": {"notes": ["By Löwdin's projections in the DFT code, Au's d orbitals hold 9.62 electrons, and dxy + dx²−y² − (dxz + dyz)/2 − dz² is −0.20, with z along the axis of Vzz. These counts move charge from anions to cations, so they compare only between sites with like neighbours, and to about 0.03 electron. A positive imbalance makes Vzz more positive, but uneven p orbitals, which aren't counted, often outweigh it.", "The gradient at Au is less sure than the known error says. Those of linear gold(I) were 11 to 38% too small, and those of square-planar gold(III) up to 1.9 mm/s off, most of all where the measured one is near zero.", "At Al, Se1 and Se2, a coarser mesh of k-points may change the gradient by up to a quarter, or by 0.04 × 10²¹ V/m² where it is small.", "Where the asymmetry is near 1, Vzz's sign and axis say little.", "The remaining notes are on the crystal's structure and ground state.", "Another structure of this formula, one built by analogy with a form of AuAlTe₂, in space group Ibam, lies 89 meV per atom below the crystal."]}, "run_times": {"this_property": ["r²SCAN+rVV10 single point with electric field gradients (8 atoms, 1,980 k-points): 35 s on 16 vCPUs (Intel Xeon).", "r²SCAN+rVV10 single point with electric field gradients on a coarser k-mesh as a check (8 atoms, 936 k-points): 66 s on 4 vCPUs (Intel Xeon).", "r²SCAN+rVV10 single point (8 atoms, 462 k-points): 16 s on 16 vCPUs (Intel Xeon).", "Together these used 18 vCPU-minutes."]}}